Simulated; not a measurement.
{"formula": "Li2Au", "space_group": "Pnma", "property": "optical response and colour of a metal", "method": {"name": "r²SCAN", "program": "dft", "known_error": "In our tests on 21 metals, its reflectance near 633 nm missed the measured one by 4 percentage points in the median, but by 19 to 28 in copper, TiN and AuAl₂, and in an earlier test by 38 in VN."}, "notes": ["The spectrum is that of independent particles, without local fields or spin–orbit coupling. The free electrons' damping isn't calculated, but taken as 0.1 eV. The transitions between bands are smeared by 0.1 eV, and their lifetimes, which would smooth peaks and dips, are left out.", "A reflectance is a flat surface's at normal incidence, and the colour is that of its mirror reflection in daylight. They and ε are means over polarisations. The film is free-standing and has that mean ε, and the sunlight is AM1.5G. The sphere is far smaller than the wavelength, and a value for a range is a mean over photon energy.", "r²SCAN puts the filled d bands of Au too high, so any transitions from them begin too low, in a true metal by some tenths of an eV.", "The lowest plasmon is taken as the first energy at which ε₁ rises through zero with an ε₂ under 2, or under 5 if that zero is sharp. The strongest peak of energy loss can lie far higher. Over 8 eV ε₁ often grazes zero, so the plasmon can be many eV wide, and another zero could have counted. Its energy hasn't been tested against measurement."], "structure": {"cell": {"a": 4.927, "b": 4.426, "c": 8.499}, "sites": [["Li", "4c", 0.1338, 0.25, 0.1644], ["Li", "4c", 0.178, 0.25, 0.5168], ["Au", "4c", 0.1918, 0.25, 0.8388]], "relaxed_in": "r²SCAN", "starting_structure": "a guess, made by putting other elements into another crystal's structure, and relaxing or resizing it with learned potentials"}, "values": {"unscreened_plasma_energy_of_free_electrons_eV": 5.06, "least_unscreened_plasma_energy_over_polarisations_eV": 4.46, "polarisation_of_plasmon_and_onset": "along a", "lowest_plasmon_eV": 8.15, "interband_onset_eV": null, "reflectance_percent": {"450 nm": 59, "550 nm": 65, "633 nm": 74, "650 nm": 75}, "permittivity_at_633_nm": {"ε1": -12, "ε2": 8.6}, "interband_ε2": {"0.5 eV": 54, "0.75 eV": 35, "1 eV": 35, "1.25 eV": 31, "1.5 eV": 19, "2 eV": 7.8, "3 eV": 5.5, "5 eV": 3.9}, "plasmonic_quality_−ε1/ε2_at_633_nm": 1.4, "colour_CIELAB": {"L*": 85, "a*": 4, "b*": 6, "C*": 8}, "sunlight_absorbed_by_an_opaque_piece_percent": 28, "daylight_through_a_10_nm_film_percent": 43, "width_of_hyperbolic_range_eV": 0.0, "absorption_of_a_small_sphere_in_water_um2_per_um3": {"400 to 700 nm": 31, "700 to 1350 nm": 3.8}, "mean_interband_ε2_from_800_to_2500_nm": 33}, "ground_state": {"method": "r²SCAN", "program": "dft", "energy_above_hull_meV_per_atom": 0, "magnetic_order": "none"}, "notes_on_the_results": {"notes": ["The free electrons' plasma energy is 5.06 eV (5.9 along a, 4.7 along b and 4.5 along c). The plasmon is given for light polarised along a, where the crystal conducts best. With the transitions between bands, the lowest plasmon lies at 8.15 eV, where that polarisation's ε₁ rises through zero and ε₂, with the free electrons' part, is 0.72. By axis, the lowest plasmons are: none under 8 eV along a, 3.84 eV along b and 7.97 eV along c.", "Up to 8 eV, the mean ε₂ of the transitions between bands has a local peak of 4.1 at 4.8 eV. For light polarised along a, the ε₂ of the transitions between bands is already over 1 at 0.3 eV, the lowest energy that is looked at, so no onset is given. A clear window, in which it stays under 1 just above the plasmon, is looked for only where the plasmon lies under 5 eV.", "At 633 nm, by axis, ε is −18 + 10i along a, −9.3 + 6.5i along b and −10 + 9.2i along c. Depending on the polarisation, it reflects 80% along a, 72% along b and 69% along c, a contrast of 11 points.", "Between 0.5 and 5 eV, a small sphere of it in water absorbs with its most prominent peak at 3.52 eV, where its cross-section for each volume is 107 μm² per μm³ and ε is −3.7 + 3.2i for the polarisation that absorbs most. The sphere's plasmon needs ε₁ near −3.5 and a small ε₂.", "From 3.85 eV to 6.12 eV, ε₁ is negative for one polarisation and positive for another. But to count as hyperbolic it has to be larger in size than ε₂ in both, and no such range is 0.05 eV wide. Within that stretch it comes nearest at 4.26 eV, where ε is −2.9 + 4.2i along a, 2.1 + 2.9i along b and −0.18 + 4.1i along c."]}, "run_times": {"this_property": ["r²SCAN single point with independent-particle optics (12 atoms, 336 k-points, 168-point k-mesh for the optics, 109 bands, k·p interpolation between the k-points): 1.7 min on 4 vCPUs (Intel Xeon)."]}}